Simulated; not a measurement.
{"formula": "Zr4NbZn3", "space_group": "P4/mmm", "property": "relaxed structure and formation energy", "method": {"name": "r²SCAN", "program": "dft", "known_error": "On alloys and other crystals with few anions or none in our tests, it missed measured formation enthalpies by 0.05 eV per atom and volumes by 1.5% on average. Its competing phases and elements may have used any of our builds. Put on one zero, their energies agreed within 0.13 meV per atom in nine of ten, but about one magnetic run in fifty ended in another state."}, "notes": ["A learned potential took the relaxation's first steps, and DFT finished it. No distortion of lower symmetry was looked for, except any that an order of spins or orbitals brings, so the crystal may be unstable against one.", "The hull is built from a list of measured and predicted phases of these elements, in the same method. Most of those were relaxed by a learned potential and then loosely by DFT, which in a few left the potential's cell as it was.", "In our tests the cohesive energies of 22 transition metals missed by 0.4 eV per atom on average, and a compound carries its elements' errors in proportion.", "The states at the Fermi level are averaged over about 0.1 eV.", "A label such as Zr1 counts that element's sites, in the structure's order.", "The formation energy is relative to ω-Zr (lower in r²SCAN than its usual form), bcc Nb and hcp Zn.", "Our list of phases has no other structure of this formula, so none was compared."], "values": {"formation_energy_eV_per_atom": -0.207, "energy_above_hull_meV_per_atom": 34, "cohesive_energy_eV_per_atom": 4.41, "band_gap_eV": 0.0, "states_at_fermi_level_per_eV_per_atom": 0.76, "unenhanced_sommerfeld_coefficient_mJ_per_K2_per_mol_of_atoms": 1.8, "density_g_per_cm3": 7.16, "volume_Å3_per_atom": 18.95, "magnetic_order": "none", "dimensions_of_bonding": 3, "is_polar": false, "nearest_neighbours_Å": {"Zr–Zn": 2.9, "Zr–Nb": 2.93}, "neighbours": {"Zr1": "4 Zn at 2.91 Å, 4 Nb at 2.93 Å and 6 Zr (1 at 3.29 and 5 at 3.39 Å)", "Zr2": "8 Zn at 2.90 Å and 6 Zr (1 at 3.27, 1 at 3.29 and 4 at 3.39 Å)", "Nb": "8 Zr at 2.93 Å, 2 Zn at 3.34 Å and 4 Nb at 3.39 Å", "Zn1": "8 Zr at 2.90 Å and 2 Zn at 3.27 Å", "Zn2": "8 Zr (4 at 2.90 and 4 at 2.91 Å), 1 Zn at 3.27 Å and 1 Nb at 3.34 Å"}, "lowest_mixture_of_other_formulas": [{"formula": "ZrZn", "space_group": "Pm-3m", "share_of_atoms": 0.75, "formation_energy_eV_per_atom": -0.322, "structure_is_from": "the Materials Project"}, {"formula": "Nb", "share_of_atoms": 0.125}, {"formula": "Zr", "share_of_atoms": 0.125}], "energy_above_that_mixture_meV_per_atom": 34}, "structure": {"cell": {"a": 3.385, "c": 13.228}, "sites": [["Zr", "2g", 0, 0, 0.1281], ["Zr", "2g", 0, 0, 0.3766], ["Nb", "1c", 0.5, 0.5, 0], ["Zn", "1d", 0.5, 0.5, 0.5], ["Zn", "2h", 0.5, 0.5, 0.2528]], "relaxed_in": "r²SCAN", "before_relaxation": {"source": "a calculated one from the Alexandria database", "space_group": "P4/mmm", "cell": {"a": 3.404, "c": 13.278}, "sites": [["Zr", "2g", 0, 0, 0.128], ["Zr", "2g", 0, 0, 0.3763], ["Nb", "1c", 0.5, 0.5, 0], ["Zn", "1d", 0.5, 0.5, 0.5], ["Zn", "2h", 0.5, 0.5, 0.2524]]}}, "notes_on_the_results": {"notes": ["No lower state came from starting with parallel or opposed spins."]}, "run_times": {"relaxation_and_ground_state": ["The learned potential PET-MAD, first guess at the structure, which DFT may not use (8 atoms): 11 s on 4 vCPUs (AMD EPYC).", "r²SCAN single point, 9 runs: from 8 s (8 atoms, 256 k-points, light settings) to 28 s (16 atoms, 128 k-points, spin-polarised, light settings) on 4 vCPUs (AMD EPYC), summing to 2.4 min.", "r²SCAN single point (16 atoms, 128 k-points, spin-polarised, light settings): 16 s on 16 vCPUs (AMD EPYC).", "r²SCAN relaxation (8 atoms, 256 k-points, 5 steps): 14 s on 4 vCPUs (AMD EPYC).", "r²SCAN relaxation (8 atoms, 576 k-points, 4 steps): 11 s on 16 vCPUs (AMD EPYC).", "r²SCAN single point with band energies (8 atoms, 288 k-points, bands at 162 k-points): 16 s on 4 vCPUs (AMD EPYC).", "Together these used 19 vCPU-minutes."]}}